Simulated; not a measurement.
{"material": "amorphous Ge₃₆Sb₃₂Te₃₂", "nominal_atomic_percent": {"Ge": 36.0, "Sb": 32.0, "Te": 32.0}, "how_its_cells_were_made": "A learned potential (a NEP) cooled 6 melts of about 100 atoms (starting temperature 1200 K) at 0.7 K/ps, under 0.3 GPa, and another, PET-MAD, annealed them. VASP, in r²SCAN+rVV10 without spin, then relaxed each glass's atoms and volume at 0 K. The melts were cooled under a load, which was chosen to bring six trial glasses near their measured densities. So fast a quench leaves more disorder than a real glass has, and the composition may really crystallise or unmix.", "cell": "Number 2 of 6. One cell's values scatter about the glass's.", "atoms_in_the_cell": {"Ge": 36, "Sb": 32, "Te": 32}, "structure": {"method": "A learned potential's quench, last relaxed in r²SCAN+rVV10 by our DFT code.", "cubic_cell_side_angstrom": 14.553, "positions_angstrom": {"Ge": [[10.42, 6.79, 12.65], [6.41, 6.08, 13.27], [2.39, 13.54, 8.09], [10.33, 10.85, 10.17], [8.2, 12.61, 4.37], [11.84, 4.89, 9.52], [13.02, 3.72, 14.4], [11.8, 8.91, 9.6], [10.48, 6.88, 10.13], [5.35, 13.78, 14.08], [6.87, 12.57, 9.69], [12.32, 9.35, 7.16], [13.73, 13.8, 10.83], [2.01, 12.99, 1.31], [3.35, 2.97, 9.14], [5.75, 5.04, 11.08], [13.74, 8.81, 11.14], [1.24, 9.83, 10.29], [12.8, 1.5, 7.18], [8.97, 6.07, 1.56], [6.57, 1.77, 11.33], [1.18, 11.39, 5.07], [10.37, 12.58, 8.37], [6.27, 3.81, 7.39], [5.4, 7.26, 1.69], [8.65, 0.53, 1.87], [10.9, 14.2, 13.61], [6.94, 0.28, 4.13], [10.35, 8.13, 1.57], [14.49, 6.88, 12.5], [7.91, 10.61, 10.85], [0.18, 9.47, 6.51], [9.9, 9.73, 3.44], [12.54, 6.08, 13.81], [10.33, 8.74, 5.7], [12.79, 11.53, 1.4]], "Sb": [[1.2, 4.89, 11.26], [7.41, 12.17, 13.23], [8.26, 1.24, 6.36], [8.28, 6.94, 8.55], [12.99, 5.51, 5.91], [10.78, 2.3, 0.83], [14.29, 2.57, 12.33], [12.92, 7.51, 1.51], [9.43, 12.75, 0.81], [3.29, 14.49, 12.42], [2.86, 14.12, 3.8], [1.98, 8.41, 8.18], [10.85, 12.24, 3.48], [4.85, 13.74, 5.83], [3.11, 2.28, 2.87], [8.8, 4.91, 13.64], [6.76, 1.45, 0.16], [12.89, 10.01, 13.46], [14.46, 3.39, 2.11], [5.98, 2.47, 2.71], [12.72, 1.09, 2.61], [3.95, 11.11, 4.99], [3.38, 8.28, 3.13], [9.92, 4.01, 2.98], [11.81, 12.18, 11.96], [4.49, 9.6, 7.35], [8.0, 13.02, 7.14], [10.05, 9.23, 13.7], [2.44, 5.55, 5.78], [12.49, 5.17, 3.13], [3.01, 10.08, 12.32], [4.77, 7.39, 5.5]], "Te": [[2.17, 1.51, 0.22], [8.46, 9.56, 7.39], [0.16, 3.26, 5.66], [2.48, 5.57, 2.94], [8.08, 3.91, 10.51], [4.59, 12.13, 1.39], [7.33, 10.3, 3.46], [11.46, 0.17, 9.38], [12.0, 11.89, 6.47], [4.0, 3.08, 5.99], [8.46, 14.05, 11.36], [4.29, 12.51, 10.23], [6.62, 8.42, 10.51], [0.2, 7.65, 4.65], [7.2, 6.54, 3.43], [1.39, 1.06, 9.43], [4.75, 5.78, 8.8], [1.41, 12.33, 13.04], [0.66, 10.78, 2.46], [11.0, 3.52, 7.47], [13.36, 13.98, 0.33], [1.78, 8.08, 13.99], [14.3, 5.57, 8.96], [11.64, 3.14, 11.44], [5.6, 1.46, 8.73], [4.73, 5.05, 0.44], [0.24, 11.95, 9.07], [4.1, 3.14, 11.97], [9.75, 6.26, 5.82], [0.53, 13.97, 5.44], [10.87, 0.79, 5.26], [6.41, 8.54, 14.17]]}}, "density": {"method": "The volume that VASP's r²SCAN+rVV10 gave after the learned potential's quench.", "known_error": "It was about 4% under the measured density in 32 chalcogenide glasses and films.", "g_per_cm3": 5.71}, "thermal_conductivity": {"method": "Calculated by the harmonic theory of Allen and Feldman, in r²SCAN+rVV10 without spin, by our plane-wave PAW DFT code. That relaxed the cell's atoms again at its volume, to 0.003 eV/Å, and found its force constants by perturbation theory, at 300 eV and Γ. They were interpolated to 4×4×4 wavevectors. The long-ranged forces of the Born charges are left out in this cell, where the filled and empty levels at that k-point, which may be a defect's, lie within 0.5 eV, and the levels there are smeared by 0.05 eV. A mode's diffusivity sums its couplings to the others by the heat flux, and we gave that sum's delta function a Gaussian's standard deviation of 0.33 meV, which is four spacings of the lower half of the modes. The modes have Bose–Einstein statistics, and the structure is frozen at every temperature. Anharmonicity, the long free paths of sound waves, any electrons' heat and a film's interfaces are left out.", "known_error": "It usually reads low, and it failed its check on changes. For about 35 chalcogenide glasses and films at room temperature, it gave a median of about 0.75 of the measured value, and 0.6 to 1.15 for eight in ten. Most bulk selenides read about 0.7, as did Ge₂Sb₂Te₅, the best-measured film, while one laboratory's films and two Te-rich glasses mostly read high. It followed the changes among bulk Ge–Ga–Se glasses, but among like tellurides it did worse than assuming none. Other temperatures are unchecked, and many such glasses soften or crystallise below 600 K.", "at_300_k_w_per_m_k": 0.159, "along_x_y_and_z_at_300_k_w_per_m_k": [0.142, 0.143, 0.193], "by_temperature_w_per_m_k": {"100 K": 0.148, "150 K": 0.155, "200 K": 0.157, "250 K": 0.159, "300 K": 0.159, "400 K": 0.16, "500 K": 0.161, "600 K": 0.161}}, "run_times": ["r²SCAN+rVV10 relaxation, perturbation theory and Allen–Feldman sums in our DFT code (100 atoms): 946 s on 16 vCPUs (AMD EPYC)."]}